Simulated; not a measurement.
{"formula": "RbNbO3", "space_group": "P4mm", "property": "point defect", "of": {"defect": "interstitial H"}, "method": {"name": "DD-RSH-CAM supercell at one k-point, with the atoms held where r²SCAN left them after a search in PBEsol, and corrected for its size", "program": "VASP 6.6.1, with our DFT code for the band gap and the permittivities, and pydefect 0.10.1 for the correction", "known_error": "Hydrogen's levels were 0.13 eV from measured ones on average in eight semiconductors, though in wide gaps it came out deep where a shallow state is also seen."}, "notes": ["Charges from +1 to −1 were calculated, in a supercell of 50 atoms whose images lie 10.2 Å apart. There, at one mean-value k-point, away from Γ, VASP relaxed twelve defect structures with PBEsol, and then, with r²SCAN, the best at each charge that the defect held. A relaxation stops, often at its first step in the second functional, once it is predicted to gain under 4 meV more in the first or 8 meV in the second, and that gain is counted. One that runs out of steps may have up to 50 meV left. The size correction (after Kumagai and Oba) uses a static permittivity of 6 to 42 by axis.", "VASP then ran DD-RSH-CAM on four of the defect's structures and on the perfect cell, with the atoms held. Those are the states that were stable in r²SCAN or might become so, and the hybrid hasn't tested any other charge. The valence-band top is the perfect cell's highest level, moved by r²SCAN's step from its k-point to the true top, and the gap of 4.6 eV is DD-RSH-CAM's by our DFT code. DD-RSH-CAM's share of exact exchange falls from 100% at short range to 26% at long range, which is the inverse of the crystal's electronic permittivity, and is half way between at 0.4 Å. Where a band edge is made of d levels whose shell isn't full, DD-RSH-CAM's gap can be far too wide: by 1 to 3 eV in the monoxides from MnO to NiO (Liu et al., 2020, J. Phys.: Condens. Matter 32, 015502). In our tests it is 0.7 eV too wide in TiO₂, whose shell is empty, and in LiCoO₂, whose cobalt has no moment, it is 6.5 eV where HSE06 gives 4.2.", "Only its likeliest places were calculated, so a lower one may have been missed. Only the nearest neighbours are listed, so longer bonds may be left out.", "The remaining notes are on the crystal's structure and ground state.", "The measured crystal that matches it was made under high pressure, and may be only metastable at normal pressure.", "A real form can lie above another if it is made at high pressure or temperature. DFT can also misrank two forms, as r²SCAN puts rutile above anatase, and hcp Co above bcc.", "The gap in r²SCAN is typically 20 to 30% too narrow, by our tests."], "caution": "Some of these results are doubtful; see the notes after them.", "structure": {"cell": {"a": 3.837, "c": 5.506}, "sites": [["Rb", "1a", 0, 0, 0], ["Nb", "1b", 0.5, 0.5, 0.5083], ["O", "1b", 0.5, 0.5, 0.1854], ["O", "2c", 0.5, 0, 0.5974]], "relaxed_in": "r²SCAN", "starting_structure": "a measured one from the Crystallography Open Database"}, "values": {"host_band_gap_eV": 4.61, "stable_charges": [1, -1], "further_charges_may_be_stable": true, "transition_levels": [{"charges": "+1/-1", "above_valence_band_eV": 4.36, "below_conduction_band_eV": 0.25}]}, "ground_state": {"method": "r²SCAN", "program": "our DFT code", "energy_above_hull_meV_per_atom": 19, "magnetic_order": "none"}, "notes_on_the_results": {"notes": ["As the Fermi level rises through the gap, the defect's charge goes from +1 to −1. (+1/−1) lies 4.36 eV above the valence-band top and 0.25 eV below the conduction-band bottom. It takes more than one electron at once (negative U), and there the charge 0 lies 0.24 eV higher by a hydrogen-like estimate.", "Counting from the valence-band top, the study from r²SCAN's energies, in HSE06's gap of 3.1 eV, has (+1/0) shallow, about 0.014 eV from the conduction-band bottom by a hydrogen-like model.", "At a charge of +1, it has 1 O at 0.99 Å. At a charge of −1, it has 1 Nb at 1.88 Å and 4 Rb at 2.65 to 2.69 Å.", "These further numbers aren't settled. Another state at a charge of 0 isn't counted, since some of the charge is in a band. If it is counted, then by DD-RSH-CAM's own states, at +1, 0 and −1, (+1/0) lies 0.73 eV below the conduction-band bottom. The energy of so spread an electron depends on the cell. At its one k-point, the perfect crystal's lowest empty level lies 0.00 eV above the conduction-band bottom, and the electron gains up to 0.49 eV by exchange with itself.", "A charge of 0 came out stable in r²SCAN, and here its energy is only an estimate, so the level that skips it may be false.", "The remaining notes are on the crystal's structure and ground state.", "The crystal's relaxation moved far from the starting structure.", "Its volume ends 17% larger and its cell's c ends 28% longer than in the measured structure from which it began, which is beyond the usual error.", "The crystal lies 19 meV per atom above another structure of this formula, a measured one (COD 1530739) in space group P-1."]}, "run_times": {"this_property": ["Our DFT code, r²SCAN DFPT permittivity and Born charges with their ground state (5 atoms, 100 k-points, further k-points of its own for the field's response): 26 s on 4 vCPUs (Intel Xeon).", "Our DFT code, RPA@r²SCAN dielectric matrix at one q-point with its ground state (5 atoms, 4 k-points, 728 empty bands, 150 eV screening cutoff): 12 s on 4 vCPUs (Intel Xeon).", "Our DFT code, DD-RSH-CAM single point (5 atoms, 108 k-points): 15 s on 16 vCPUs (Intel Xeon).", "Our DFT code, DD-RSH-CAM's screened stand-in single point with band energies (5 atoms, 108 k-points, bands at 2 k-points): 17 s on 16 vCPUs (Intel Xeon).", "Our DFT code, r²SCAN single point (5 atoms, 100 k-points): 6 s on 4 vCPUs (Intel Xeon).", "Our DFT code, HSE06 single point with band energies (5 atoms, 108 k-points, bands at 2 k-points): 11 s on 16 vCPUs (AMD EPYC).", "Our DFT code, r²SCAN single point with band energies (5 atoms, 216 k-points, bands at 4 k-points): 11 s on 4 vCPUs (Intel Xeon).", "Our DFT code, r²SCAN DFPT Γ-point phonons, permittivity and Born charges with their ground state (5 atoms, 100 k-points, further k-points of its own for the field's response): 63 s on 4 vCPUs (Intel Xeon).", "pydefect, finite-size charge corrections, 14 runs: 2 to 5 s each on 4 vCPUs, summing to 41 s.", "Its runs, timed or not, include those on the perfect crystal, and the semilocal search for the defect's structures."]}}